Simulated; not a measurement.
{"formula": "Mn4Se3S2", "space_group": "C2/m", "property": "band gap", "method": {"name": "HSE06, without phonons or spin–orbit coupling", "program": "dft", "known_error": "In our tests HSE06 left no gap in two magnets that are measured to have one of about 1 eV or more."}, "notes": ["The calculation keeps the crystal's symmetry, so it could miss a gap that needs orbitals or charges to order, or atoms to pair.", "The remaining notes are on the crystal's structure and ground state.", "Without a U, r²SCAN can turn an insulating sulfide or selenide with moments into a metal, as r²SCAN did GaV₄S₈ in our tests, though most such metals had no gap in HSE06 either.", "r²SCAN can give a metal moments that are too large, or that the real one lacks, and can choose the wrong order.", "r²SCAN's large moments on Mn made several metals' volumes over 5% too large in our tests."], "values": {"band_gap_eV": 0.0}, "structure": {"cell": {"a": 12.383, "b": 3.712, "c": 9.163, "beta": 122.37}, "sites": [["Mn", "4i", 0.2061, 0, 0.324], ["Mn", "4i", 0.4021, 0, 0.1107], ["Se", "2a", 0, 0, 0], ["Se", "4i", 0.1994, 0, 0.7986], ["S", "4i", 0.3923, 0, 0.6144]], "relaxed_in": "r²SCAN", "starting_structure": "a calculated one from the Alexandria database"}, "ground_state": {"method": "r²SCAN", "program": "dft", "energy_above_hull_meV_per_atom": 54, "band_gap_eV": 0.0, "magnetic_order": "antiferromagnetic"}, "run_times": {"this_property": ["HSE06 single point with band energies (18 atoms, 48 k-points, bands at 12 k-points, spin-polarised): 94 s on 16 vCPUs (AMD EPYC).", "HSE06 single point with band energies (18 atoms, 48 k-points, bands at 12 k-points, spin-polarised): 54 s on 32 vCPUs (AMD EPYC).", "PBEsol+U single point, 2 runs (18 atoms, 8 k-points, spin-polarised): 9 to 11 s each on 4 vCPUs (AMD EPYC).", "PBEsol+U search for the lowest filling of the orbitals (18 atoms, 8 k-points, spin-polarised, light settings): 99 s on 4 vCPUs (AMD EPYC).", "Together these used 62 vCPU-minutes."]}}